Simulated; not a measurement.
{"molecule": "AlCl(OSiMe3)", "what": "The cross section and rate for the ionisation of chloro(trimethylsiloxo)aluminium by electrons, with its polarisability, in the gas", "formula": "C3H9AlClOSi", "ligands": {"OSiMe3": "trimethylsiloxo"}, "about": "Each species is calculated as one molecule in vacuum, in its lowest form found. Molecules are chosen to fill series, and some have never been made.", "series": ["The ions of MCl(OSiMe3), in the gas", "The ions of Al(OSiMe3)X, in the gas", "The ions of AlClX, in the gas"], "method": {"structure": "The lowest form found of the neutral, a doublet, from starts that the learned potential OrbMol-v2 proposed. It was relaxed in ωB97X-D3(BJ), in PySCF.", "cross_section": "The binary-encounter-Bethe (BEB) model of Kim and Rudd (Phys. Rev. A 50, 3954), a formula with no fitted constant, on the binding and kinetic energies of Hartree–Fock orbitals from PySCF 2.15.1. Those are in def2-TZVP. The level with the largest share (95%) of the orbital that ωB97X-D3(BJ)'s ion lacks is moved to ωB97M-V's vertical ionisation energy, as is any that lies above that, and the others keep Hartree–Fock's energies, which are often too deep. The rates depend strongly on those levels, so they're rougher than the peak. It's the total over all the ions that a collision gives, but leaves out excitation followed by autoionisation. Orbitals of like energies are listed together. Atoms beyond Ne have that basis uncontracted, and SBKJC core potentials, after Huo and Kim (Chem. Phys. Lett. 319, 576). Ionisation from those cores is left out.", "on_G₀W₀'s_levels": "The same sum, on ωB97X-D3(BJ)'s orbitals in that basis, with their binding energies from PySCF's G₀W₀ (density-fitted, by analytic continuation), and with no level moved. Each estimates a band of the photoelectron spectrum, without spin–orbit coupling, though beyond about 20 eV a real band often breaks up into satellites. Levels that DFT puts deeper than 40 eV only keep DFT's energies, and are marked so. A level's make-up is Löwdin's, in the free atoms' orbitals. Each spin has levels of its own, which only roughly stand for the ion's multiplets.", "dipole_and_polarisability": "ωB97M-V without its VV10 term, in PySCF, with all electrons in x2c-TZVPPall and diffuse functions. The polarisability is the electronic part alone, from the dipole in small static fields."}, "checks_against_measurements": ["On 13 measured peak cross sections of main-group molecules (etchants, CO2 and halides of Si, Ga, Ge and Sn), BEB on Hartree–Fock's levels is off by a mean of 1.54 Å² (20.6%), and it misses the limits that were set beforehand (20% in values, 50% in their differences, and 85% of those with the right sign). Its mean signed error is -9.8%, and its largest is 3.71 Å². Its differences between related molecules are 38% off, and 10 of the 11 that are clearly not zero have the right sign. On those 13, BEB on G₀W₀'s levels is off by 22.7%, and misses the limits too. On 7 more (alcohols, oxides of nitrogen and C2H2), which are too few to judge, the two are off by 12.5% and 20.6%, or 16.1% and 19.5% with a rough value for SiMe4.", "The rates, and the cross sections away from the peak, aren't checked.", "On 240 measured photoelectron bands up to 20 eV, of 50 small closed-shell molecules with no metal (matched in order), G₀W₀ is off by a mean of 0.24 eV (1.6%) and at most 1.0 eV, which passes the limit of 3% that was set beforehand. On 58 measured first bands of closed shells, many with heavy atoms, G₀W₀ is off by a mean of 0.15 eV (1.3%) and at most 0.5 eV, which passes the limit of 3% that was set beforehand. Radicals' aren't checked.", "On 16 measured polarisabilities (of hydrides, halides, three metallocenes and OsO4), ωB97M-V is off by a mean of 0.31 Å³ (3.6%), which passes the limit of 6% that was set beforehand, as do its trends. It had no case like this one, so this counts as unchecked."], "vertical_ionisation_energy_eV": {"ωB97M-V": 8.3, "PBE0-D3(BJ)": 8.48, "r²SCAN-D4": 8.48, "B2GP-PLYP-D3(BJ)": 8.39, "CCSD(T)": 8.39}, "Hartree–Fock_orbitals_[binding_eV,kinetic_eV,electrons]": [[9.1, 14.5, 1, "moved to the ionisation energy"], [11.5, 33.4, 4], [12.6, 22.9, 4], [13.9, 38.0, 2], [13.9, 41.2, 2], [14.3, 31.6, 2], [14.4, 26.3, 3], [14.9, 26.7, 3], [14.9, 28.2, 1], [15.2, 23.3, 1], [15.5, 28.0, 4], [15.9, 29.7, 2], [18.9, 40.4, 2], [25.0, 33.0, 4], [26.2, 29.5, 2], [29.2, 14.3, 2], [35.3, 71.6, 2], [304.7, 435.9, 6], [558.8, 794.4, 2]], "BEB_cross_section_Å²": {"10 eV": 0.274, "12 eV": 0.673, "15 eV": 2.23, "20 eV": 6.71, "30 eV": 12.8, "50 eV": 17.7, "70 eV": 18.7, "100 eV": 18.0, "200 eV": 14.1, "500 eV": 8.16, "1000 eV": 4.92}, "its_peak": {"eV": 72, "Å²": 18.7}, "BEB_rate_coefficient_for_Maxwellian_electrons_m³_per_s": {"kT = 2 eV": {"value": 4.7e-16, "with_the_methods'_highest_and_lowest_ionisation_energies": [4.3e-16, 4.7e-16]}, "kT = 3 eV": {"value": 3.6e-15, "with_the_methods'_highest_and_lowest_ionisation_energies": [3.5e-15, 3.6e-15]}, "kT = 5 eV": {"value": 2.4e-14, "with_the_methods'_highest_and_lowest_ionisation_energies": [2.3e-14, 2.4e-14]}, "kT = 10 eV": {"value": 1.3e-13, "with_the_methods'_highest_and_lowest_ionisation_energies": [1.3e-13, 1.3e-13]}}, "on_G₀W₀'s_levels": {"G₀W₀_levels_[binding_eV,kinetic_eV,electrons,make-up]": [[8.8, 16.1, 1, "45% Al 3s, 29% Al 3p"], [10.6, 36.5, 4, "58% C 2p"], [12.0, 24.3, 4, "86% Cl 3p"], [12.7, 41.7, 4, "48% O 2p, 20% C 2p"], [13.3, 33.6, 2, "32% C 2p, 24% Cl 3p"], [13.7, 26.6, 3, "54% C 2p, 36% H 1s"], [14.1, 26.9, 4, "50% C 2p, 30% H 1s"], [14.3, 23.0, 1, "40% C 2p, 25% Cl 3p"], [14.5, 26.3, 4, "49% C 2p, 26% H 1s"], [14.8, 26.0, 2, "44% C 2p"], [17.1, 38.2, 2, "54% O 2p"], [22.1, 33.8, 4, "51% C 2s, 37% H 1s"], [23.0, 30.1, 2, "48% C 2s, 32% H 1s"], [24.8, 14.5, 2, "86% Cl 3s"], [29.7, 71.8, 2, "76% O 2s"], [278.8, 435.5, 6, "99% C 1s", "DFT's"], [522.4, 793.8, 2, "100% O 1s", "DFT's"]], "BEB_cross_section_Å²": {"10 eV": 0.163, "12 eV": 0.719, "15 eV": 3.01, "20 eV": 8.12, "30 eV": 14.9, "50 eV": 20.0, "70 eV": 20.9, "100 eV": 20.0, "200 eV": 15.5, "500 eV": 8.92, "1000 eV": 5.36}, "its_peak": {"eV": 69, "Å²": 20.9}, "BEB_rate_coefficient_for_Maxwellian_electrons_m³_per_s": {"kT = 2 eV": 5.1e-16, "kT = 3 eV": 4.3e-15, "kT = 5 eV": 2.8e-14, "kT = 10 eV": 1.5e-13}, "agreement": "Its first level, at 8.78 eV, is 6% above ωB97M-V's vertical ionisation energy. Its peak is 12% above that on Hartree–Fock's levels, and its rate at kT = 3 eV is 18% above theirs."}, "in_ωB97M-V": {"dipole_moment_D": 1.25, "mean_polarisability_Å³": 16.3}, "atoms_in_ωB97X-D3(BJ)_Å": "Al 0.000 0.000 0.000; Cl -0.861 1.506 1.213; C 3.336 1.126 -2.848; Si 2.090 1.745 -1.607; C 0.925 2.973 -2.396; C 2.946 2.524 -0.143; O 1.207 0.448 -1.076; H 2.834 0.646 -3.704; H 4.011 0.385 -2.392; H 3.951 1.954 -3.236; H 1.469 3.856 -2.767; H 0.391 2.523 -3.248; H 0.175 3.320 -1.666; H 3.541 3.400 -0.449; H 3.628 1.809 0.346; H 2.210 2.861 0.605", "run_times": ["ωB97X-D3(BJ) relaxations of a neutral species, with its vibrations, and its single points in four functionals and with spin–orbit coupling, and its ions at that structure, its Hartree–Fock orbitals and its dipole in small fields, in PySCF (16 atoms): 1,134 s on 8 vCPUs (AMD EPYC).", "ωB97X-D3(BJ) single points of a neutral and its cation, with the neutral's Hartree–Fock orbitals and G0W0 levels, in PySCF (16 atoms): 193 s on 8 vCPUs (Intel Xeon)."]}